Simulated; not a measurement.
{"formula": "Cu4MgGa2Al2O4(AsO4)4", "space_group": "P1", "property": "orbital make-up of the electronic states", "method": {"name": "r²SCAN+U (U = 3 eV on Cu), with Löwdin's projections of the states", "program": "our DFT code", "known_error": "In our tests on eleven compounds of Cr to Ni, VASP's U, which acts on other orbitals than our DFT code's, gave the d states 1 to 9 points more of the valence edge, in one made the lowest empty state another band's, and moved the d states' centre up by up to 0.4 eV and the anion's p down by up to 0.6 in the five where those were compared, while another choice of orbitals often changes a share by 10 to 60% of itself."}, "notes": ["Our DFT code projects the states on free atoms' orbitals, made orthogonal by Löwdin's method, and our own script averages over energy, so counts and shares are approximate.", "A shell's centre is the mean energy of the middle 80% of its filled states, over all its element's atoms, and its marks are the means around their 10% and 90% points. Its count includes its share of the bonds, so a formally empty shell has one too.", "What a shell has below the lowest energy that is counted, as in the 2s bands of N, O and F, is left out, so its count can be short.", "Energies are from the Fermi level, and states are counted down to −12 eV, or −17 for Ga 4s and As 4s. A shell may have gaps between its marks, so its centre is a mean and needn't be a level. Weight in a distant band can pull a mark far out, and the centre too.", "The U lowers the filled states of the shell that it acts on and raises the empty ones, so these figures depend on its size.", "Densities of states are of both spins, and are converged to about 5%, except beside narrow peaks and in dips. Those at the Fermi level are averaged over about 0.1 eV, so beside a steep edge they take in its tail.", "The rest of the states lies in shells that aren't named, such as most elements' outer s, or in no orbital, as between the atoms. Most metals' empty p shells aren't projected on, so their neighbours' counts and shares take in part of that weight.", "The remaining notes are on the crystal's structure and ground state.", "r²SCAN+U can choose the wrong magnetic order, or give one to a crystal that really has none."], "caution": "The crystal's structure or ground state is in some doubt; see the notes after the results.", "values": {"filled_shells": {"Cu 3d": {"electrons_per_atom": 9.5, "centre_eV": -3.28, "lower_mark_eV": -5.9, "upper_mark_eV": -1.6}, "Ga 4s": {"electrons_per_atom": 0.5, "centre_eV": -8.44, "lower_mark_eV": -10.6, "upper_mark_eV": -5.9}, "Ga 4p": {"electrons_per_atom": 0.8, "centre_eV": -6.18, "lower_mark_eV": -8.7, "upper_mark_eV": -4.1}, "Al 3p": {"electrons_per_atom": 0.7, "centre_eV": -6.02, "lower_mark_eV": -9.0, "upper_mark_eV": -3.8}, "As 4s": {"electrons_per_atom": 0.5, "centre_eV": -11.31, "lower_mark_eV": -11.8, "upper_mark_eV": -9.2}, "As 4p": {"electrons_per_atom": 1.2, "centre_eV": -7.47, "lower_mark_eV": -8.7, "upper_mark_eV": -4.8}, "O 2p": {"electrons_per_atom": 5.1, "centre_eV": -5.13, "lower_mark_eV": -8.4, "upper_mark_eV": -3.0}}, "states_at_the_fermi_level_per_eV_per_atom": 0.3, "mean_states_per_eV_per_atom_in_ranges_from_the_fermi_level": {"−1.5 to 0 eV": 0.059, "−0.3 to 0 eV": 0.095, "0 to 0.3 eV": 0.11, "0 to 1.5 eV": 0.045}, "shares_at_the_fermi_level_percent": {"Cu 3d": 74, "O 2p": 18, "As 4p": 1, "As 4s": 1, "the rest": 6}, "states_at_the_fermi_level_per_eV_per_atom_of_its_element": {"Cu 3d": 1.86, "Ga 4s": 0.002, "Ga 4p": 0.009, "Al 3p": 0.011, "As 4s": 0.013, "As 4p": 0.025, "O 2p": 0.09}}, "structure": {"cell": {"a": 5.666, "b": 7.515, "c": 10.657, "alpha": 91.34, "beta": 89.06, "gamma": 79.97}, "sites": [["Cu", "1a", 0, 0, 0], ["Cu", "1a", 0.2906, -0.0777, 0.5156], ["Cu", "1a", 0.4855, -0.1067, 0.786], ["Cu", "1a", 0.8131, -0.0832, 0.3158], ["Mg", "1a", 0.8185, 0.7, 0.0719], ["Ga", "1a", 0.4156, 0.5303, 0.9834], ["Ga", "1a", 0.839, 0.2564, 0.4707], ["Al", "1a", 0.3482, 0.2357, 0.3341], ["Al", "1a", 0.9261, 0.5206, 0.8345], ["As", "1a", 0.313, 0.6605, 0.2726], ["As", "1a", 0.4667, 0.1075, 0.0524], ["As", "1a", 0.8174, 0.6693, 0.5587], ["As", "1a", 0.9317, 0.1166, 0.7429], ["O", "1a", 0.1498, 0.1559, 0.4356], ["O", "1a", 0.1022, 0.5925, 0.9548], ["O", "1a", 0.2027, 0.0155, 0.6848], ["O", "1a", 0.3038, 0.4727, 0.3514], ["O", "1a", 0.2838, 0.1803, 0.176], ["O", "1a", 0.3319, -0.0225, 0.9553], ["O", "1a", 0.4234, 0.8201, 0.3528], ["O", "1a", 0.5065, 0.612, 0.1436], ["O", "1a", 0.5383, 0.2857, 0.9782], ["O", "1a", 0.5438, 0.7691, 0.6175], ["O", "1a", 0.6473, 0.1569, 0.3644], ["O", "1a", 0.6512, 0.6254, 0.9051], ["O", "1a", 0.7197, -0.0274, 0.1018], ["O", "1a", 0.7829, 0.5032, 0.4548], ["O", "1a", 0.7445, 0.2091, 0.6315], ["O", "1a", 0.8062, -0.031, 0.8259], ["O", "1a", 0.9541, 0.8191, 0.4853], ["O", "1a", 0.9808, 0.5809, 0.6811], ["O", "1a", 0.9857, 0.2842, 0.8416], ["O", "1a", 1.0359, 0.7293, 0.2153]], "relaxed_in": "r²SCAN+U (U = 3 eV on Cu)", "starting_structure": "a calculated one from the Materials Project"}, "ground_state": {"method": "r²SCAN+U", "program": "our DFT code", "energy_above_hull_meV_per_atom": 73, "magnetic_order": "ferromagnetic", "kind_of_order_is_decided_in_this_method": false}, "notes_on_the_results": {"notes": ["Within 1.5 eV of the Fermi level the density of states, per eV and atom and averaged over about 0.1 eV, is highest (0.31) at −0.90 eV. It stays above half of that from −0.97 to −0.83 eV. Unaveraged, it is under 0.002, as in a gap or a very light band, from about −0.82 to −0.07 eV.", "The remaining notes are on the crystal's structure and ground state.", "The crystal's relaxation moved far from the starting structure.", "The magnetic order is undecided, since the lowest states are too close to rank with confidence.", "The electrons with a U may settle in several states, and this is the lowest that a search found in this cell.", "The ground state's Fermi level lies less than 0.1 eV above a gap of about 0.8 eV, with 1 electron between them for every 33 atoms, and less than 0.1 eV below a gap of about 0.4 eV, with 1 hole between them for every 33 atoms.", "The crystal comes out as a metal with its U, which suits insulators: a U favours moments, and an order of charges or orbitals that would open a gap can be missed."]}, "run_times": {"this_property": ["Our DFT code, r²SCAN+U single point with density of states (33 atoms, 140 k-points, 756-point k-mesh for the density of states, spin-polarised): 18 min on 16 vCPUs (AMD EPYC)."]}}